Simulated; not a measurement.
{"material": "amorphous SiO₂/largely crystalline HfO₂ with an oxide layer of 75% Zr and 25% Gd", "family": "dipole layers between amorphous silica and largely crystalline hafnia", "design": {"dopant": "Gd", "codopant": "Zr", "share": 75}, "added_cations_1e14_per_cm2": {"Gd": 1.81, "Zr": 5.44}, "method": "Learned potentials made this structure. NEP89 quenched the two films, and PET-MAD relaxed them, and then, with every mass set to 25 u, melted the middle of the stack at 5000 K, held it at 3200 K for 4.5 ps, cooled it to 1400 K in 9 ps and then to 100 K, and relaxed it. r²SCAN in VASP at 420 eV (PAW, Γ point, dipole correction) then relaxed it for up to 12 steps, towards 0.12 eV/Å. Atoms tagged 0 stayed where the potentials put them, and those tagged 2 moved as one body. A threshold shift is the vacuum step of a blank, which is the same stack with a layer of HfO₂, less this stack's. The learned potential is poor for open 4f shells, so it melted Y in place of Gd, and only the DFT relaxation tells the two apart. There Gd is trivalent, with its 4f electrons held in the core, so their levels are left out of the gap. Our DFT code has no PAW file of Eu, Gd or Yb with 4f in the core, so VASP calculated these cells. The undoped ones are our DFT code's.", "check_against_measurements": "This method missed its check: for six elements, differences between mean shifts were 0.32 V off, where 0.25 was allowed and predicting no change gives 0.44. That supports a large change's direction, and not its size. The other quantities are unchecked. Measured with Gd alone, in other stacks: about −0.35 V from a cap of unknown dose, though +0.11 V without the gate's silicon overlayer (Caraveo-Frescas et al., Applied Physics Letters, 2012). No measured shift was compared for Zr.", "limits": "There is no silicon channel, gate metal or fixed charge, and the layer was put at the interface by hand. The potentials have no explicit long-range electrostatics. PET-MAD's energies favour large dipoles more than r²SCAN's do, so it probably exaggerates differences between layers. The slab's free faces can set its gap. The melt's height is fixed by an assumed volume for each oxide, which the added thickness mostly repeats.", "note": "This is one small glass. Its step scatters from glass to glass by 0.6 to 1.2 V, depending on the layer, so only the mean of many is a prediction. A state's shares are of its weight inside VASP's PAW spheres, and another division would give other shares.", "zero_of_the_shifts": "The blank only adds HfO₂ to HfO₂, which should shift nothing, yet its vacuum step lies 0.26 ± 0.05 V from that of the stack with no layer, for an unknown cause. So the zero of these shifts is unsure by about that much, and those from the blank were mostly more negative than the measured ones. This layer's mean shift is negative from the blank and positive from the stack with no layer, so the calculation doesn't show which way it moves a threshold.", "threshold_shift_of_all_cells_V": {"mean": -0.094, "standard_error": 0.072, "cells": 128, "mean_from_the_stack_with_no_layer": 0.171}, "r2SCAN": {"vacuum_step_hafnia_less_silica_eV": -0.781, "slab_gap_eV": 3.921, "highest_filled_state_shares": {"O": 0.94, "Si": 0.0, "Hf": 0.05, "Zr": 0.0, "Gd": 0.0}, "lowest_empty_state_shares": {"O": 0.11, "Si": 0.0, "Hf": 0.0, "Zr": 0.88, "Gd": 0.01}, "threshold_shift_V": -1.222, "largest_force_left_eV_per_angstrom": 0.173, "dopants": {"Gd": {"effective_coordination_number": 4.81, "oxygen_bond_angstrom": 2.262, "share_of_its_oxygens_on_Si": 0.6, "share_of_its_oxygens_on_Hf": 0.3}, "Zr": {"effective_coordination_number": 4.42, "oxygen_bond_angstrom": 2.034, "share_of_its_oxygens_on_Si": 0.61, "share_of_its_oxygens_on_Hf": 0.35}}, "Si_O_Si_bridges": 39, "oxygens_on_one_Si": 18, "O_O_bonds": 0}, "structure_from_the_learned_potentials": {"cell_angstrom": [10.5, 10.5, 30.0], "elements": "O O Si O Si Si Si O O O O Si O O O O O O O Si O Si O Si O Si Si O O Si O Si O O O O O Si O O Si O Si Si O O Si O O O O Si Si O O O Si O Si O O O O O O O O Si O Si Si O Hf O O Hf O Hf O O Hf O Hf O O O O O Hf Hf O O Hf O O O O Hf O O Hf O O O O O O O Hf Hf O O O O Hf O Hf O Hf Hf O O Hf Hf Hf O O Hf O O Hf O Hf O O O O Hf O Hf O O O O Zr Zr O Gd O Zr Zr O O O O O O O Gd O O O Zr O O Zr O", "tags": "01110001101101101001010101101101101111000100010111111011000110001001110122111111122221211221121121211211112212212122222112221121222221112211212111111111111111111111111", "positions_angstrom": [[1.367, 3.552, 9.243], [1.6, 4.663, 11.696], [6.771, 5.048, 9.753], [8.23, 6.165, 17.519], [2.68, 0.043, 7.448], [1.785, 3.06, 7.747], [7.221, 2.867, 6.132], [7.356, 0.357, 14.228], [8.944, 9.484, 11.178], [1.906, 1.447, 7.68], [6.392, 8.785, 11.416], [4.879, 8.788, 12.007], [5.672, 4.278, 8.835], [4.558, 10.298, 12.49], [4.883, 7.362, 12.862], [3.459, 10.0, 8.794], [4.354, 4.827, 12.371], [0.466, 3.497, 6.822], [2.461, 7.602, 8.773], [4.47, 6.168, 16.128], [6.526, 1.433, 5.73], [7.269, 2.162, 17.48], [8.234, 2.994, 7.484], [7.44, 9.819, 10.782], [9.153, 5.465, 6.754], [0.326, 7.858, 13.604], [0.933, 2.407, 15.114], [6.089, 9.77, 6.964], [7.084, 0.76, 11.498], [7.704, 1.251, 12.939], [8.081, 5.749, 9.072], [0.039, 9.239, 11.088], [1.322, 1.77, 13.642], [5.876, 3.805, 6.345], [10.185, 1.522, 15.63], [0.297, 7.896, 11.956], [5.952, 6.131, 10.658], [1.663, 3.335, 10.838], [10.291, 7.312, 8.067], [7.688, 7.738, 7.542], [4.943, 3.433, 7.655], [3.456, 5.512, 15.124], [8.811, 6.591, 7.875], [9.366, 3.856, 6.602], [3.839, 0.305, 6.3], [3.732, 8.412, 10.917], [5.399, 0.698, 6.697], [3.052, 2.448, 11.197], [0.399, 2.364, 11.208], [10.064, 9.068, 14.352], [3.141, 1.364, 18.874], [9.736, 4.837, 14.186], [7.63, 4.117, 12.394], [5.242, 8.067, 8.754], [7.377, 3.958, 10.806], [3.0, 6.622, 19.131], [3.756, 8.474, 9.326], [8.5, 3.417, 5.212], [6.584, 8.789, 8.132], [6.838, 5.405, 12.972], [8.207, 3.486, 17.714], [1.533, 9.385, 7.151], [3.312, 3.668, 7.445], [7.314, 9.8, 9.181], [9.312, 1.274, 12.969], [0.505, 9.265, 9.544], [5.182, 1.82, 7.887], [0.357, 1.349, 12.427], [9.184, 4.21, 12.777], [5.485, 5.931, 12.219], [1.046, 8.33, 8.33], [0.806, 10.401, 11.893], [8.383, 9.64, 23.254], [4.885, 0.575, 24.781], [1.256, 9.343, 20.879], [1.507, 0.092, 19.174], [1.487, 1.552, 20.827], [4.76, 5.476, 19.396], [8.257, 6.798, 20.525], [6.662, 9.526, 19.127], [10.213, 2.574, 20.678], [10.13, 5.508, 22.972], [1.378, 4.389, 23.258], [3.133, 0.252, 22.969], [3.131, 5.499, 22.963], [8.288, 8.813, 16.44], [10.133, 0.257, 22.961], [5.926, 7.153, 18.792], [1.464, 5.346, 19.645], [6.632, 6.975, 24.354], [1.38, 0.574, 24.782], [6.033, 6.537, 15.691], [4.827, 0.18, 19.324], [1.378, 3.016, 24.732], [3.97, 7.68, 16.591], [3.254, 9.353, 19.18], [4.877, 3.017, 24.736], [8.618, 5.115, 19.281], [3.13, 2.973, 22.776], [8.398, 9.358, 21.118], [6.615, 2.92, 20.687], [8.379, 5.828, 24.788], [6.185, 2.739, 16.42], [1.427, 4.066, 21.203], [1.337, 6.813, 21.05], [4.912, 9.39, 21.078], [10.131, 8.231, 22.775], [6.631, 8.229, 22.771], [6.523, 7.997, 20.586], [10.132, 6.978, 24.36], [4.882, 5.826, 24.777], [4.835, 6.822, 20.996], [10.133, 2.981, 22.774], [8.446, 4.075, 21.103], [3.132, 6.972, 24.35], [3.132, 8.225, 22.767], [10.133, 1.724, 24.356], [6.633, 0.256, 22.964], [6.632, 1.722, 24.359], [3.163, 2.698, 20.631], [8.334, 1.595, 20.836], [8.383, 0.574, 24.782], [1.382, 9.639, 23.253], [3.132, 1.722, 24.36], [10.056, 7.923, 20.683], [4.859, 4.118, 21.117], [8.381, 8.269, 24.727], [3.116, 7.982, 20.659], [4.881, 8.267, 24.725], [8.384, 3.016, 24.729], [4.881, 4.384, 23.257], [6.632, 5.504, 22.966], [8.382, 4.391, 23.259], [5.064, 0.068, 17.251], [10.349, 4.008, 19.244], [6.609, 4.506, 19.347], [1.384, 8.268, 24.726], [4.883, 9.638, 23.253], [4.929, 1.619, 20.782], [8.404, 0.151, 19.426], [1.384, 5.827, 24.783], [4.322, 2.12, 14.16], [6.627, 2.977, 22.778], [8.098, 0.787, 17.202], [4.514, 1.818, 12.345], [7.016, 4.83, 16.49], [3.09, 4.123, 19.223], [6.121, 8.517, 17.095], [8.456, 4.787, 15.15], [8.964, 10.472, 15.402], [2.245, 8.629, 16.03], [10.317, 6.517, 19.052], [3.151, 10.282, 15.33], [6.628, 1.696, 18.939], [6.964, 2.717, 13.011], [2.195, 2.375, 16.101], [4.893, 5.114, 17.31], [0.493, 3.967, 14.75], [2.562, 5.75, 13.237], [9.675, 9.013, 18.976], [1.903, 7.876, 14.021], [10.189, 1.109, 19.156], [3.942, 1.381, 16.022], [10.329, 6.321, 13.898], [0.778, 7.205, 16.406], [9.716, 7.668, 17.376], [1.184, 9.715, 17.35]]}, "structure_after_r2SCAN": {"cell_angstrom": [10.5, 10.5, 30.0], "elements": "O O Si O Si Si Si O O O O Si O O O O O O O Si O Si O Si O Si Si O O Si O Si O O O O O Si O O Si O Si Si O O Si O O O O Si Si O O O Si O Si O O O O O O O O Si O Si Si O Hf O O Hf O Hf O O Hf O Hf O O O O O Hf Hf O O Hf O O O O Hf O O Hf O O O O O O O Hf Hf O O O O Hf O Hf O Hf Hf O O Hf Hf Hf O O Hf O O Hf O Hf O O O O Hf O Hf O O O O Zr Zr O Gd O Zr Zr O O O O O O O Gd O O O Zr O O Zr O", "tags": "01110001101101101001010101101101101111000100010111111011000110001001110122111111122221211221121121211211112212212122222112221121222221112211212111111111111111111111111", "positions_angstrom": [[1.367, 3.552, 9.243], [1.63, 4.673, 11.684], [6.778, 5.036, 9.761], [7.973, 6.035, 17.662], [2.68, 0.043, 7.448], [1.785, 3.06, 7.747], [7.221, 2.867, 6.132], [7.377, 0.356, 14.261], [8.945, 9.403, 11.17], [1.906, 1.447, 7.68], [6.388, 8.751, 11.407], [4.884, 8.787, 12.019], [5.672, 4.278, 8.835], [4.581, 10.287, 12.527], [4.869, 7.341, 12.854], [3.459, 10.0, 8.794], [4.396, 4.786, 12.426], [0.466, 3.497, 6.822], [2.461, 7.602, 8.773], [4.273, 6.026, 16.229], [6.526, 1.433, 5.73], [7.062, 2.037, 17.604], [8.234, 2.994, 7.484], [7.451, 9.786, 10.789], [9.153, 5.465, 6.754], [0.23, 7.826, 13.682], [0.829, 2.357, 15.183], [6.089, 9.77, 6.964], [7.09, 0.712, 11.515], [7.7, 1.23, 12.951], [8.081, 5.749, 9.072], [0.051, 9.216, 11.11], [1.255, 1.786, 13.692], [5.876, 3.805, 6.345], [10.068, 1.447, 15.641], [0.32, 7.89, 12.022], [5.937, 6.105, 10.663], [1.695, 3.335, 10.84], [10.291, 7.312, 8.067], [7.688, 7.738, 7.542], [4.943, 3.433, 7.655], [3.31, 5.392, 15.157], [8.811, 6.591, 7.875], [9.366, 3.856, 6.602], [3.839, 0.305, 6.3], [3.738, 8.424, 10.918], [5.399, 0.698, 6.697], [3.085, 2.455, 11.192], [0.445, 2.363, 11.21], [9.92, 9.033, 14.383], [2.931, 1.228, 19.054], [9.649, 4.802, 14.293], [7.616, 4.088, 12.413], [5.242, 8.067, 8.754], [7.401, 3.955, 10.814], [2.769, 6.478, 19.276], [3.756, 8.474, 9.326], [8.5, 3.417, 5.212], [6.584, 8.789, 8.132], [6.866, 5.411, 12.97], [7.969, 3.384, 17.839], [1.533, 9.385, 7.151], [3.312, 3.668, 7.445], [7.314, 9.8, 9.181], [9.282, 1.329, 12.876], [0.505, 9.265, 9.544], [5.182, 1.82, 7.887], [0.343, 1.36, 12.436], [9.147, 4.144, 12.874], [5.5, 5.913, 12.232], [1.046, 8.33, 8.33], [0.783, 10.403, 11.908], [8.15, 9.473, 23.374], [4.652, 0.409, 24.901], [1.023, 9.191, 21.006], [1.3, -0.024, 19.339], [1.264, 1.417, 20.954], [4.533, 5.335, 19.521], [8.023, 6.672, 20.642], [6.447, 9.402, 19.273], [9.983, 2.429, 20.817], [9.898, 5.341, 23.092], [1.146, 4.222, 23.378], [2.9, 0.085, 23.089], [2.899, 5.333, 23.083], [8.141, 8.686, 16.53], [9.9, 0.09, 23.081], [5.69, 7.038, 18.931], [1.23, 5.196, 19.786], [6.4, 6.809, 24.474], [1.148, 0.407, 24.902], [5.84, 6.381, 15.768], [4.599, 0.04, 19.467], [1.146, 2.85, 24.852], [3.778, 7.538, 16.699], [3.019, 9.215, 19.313], [4.645, 2.851, 24.856], [8.374, 4.978, 19.435], [2.898, 2.807, 22.896], [8.186, 9.218, 21.247], [6.38, 2.776, 20.821], [8.147, 5.661, 24.908], [5.997, 2.594, 16.508], [1.198, 3.914, 21.328], [1.104, 6.664, 21.172], [4.682, 9.239, 21.2], [9.899, 8.064, 22.895], [6.399, 8.062, 22.891], [6.287, 7.859, 20.72], [9.9, 6.811, 24.48], [4.65, 5.66, 24.897], [4.609, 6.674, 21.114], [9.9, 2.814, 22.894], [8.219, 3.929, 21.232], [2.9, 6.806, 24.471], [2.9, 8.059, 22.887], [9.901, 1.558, 24.476], [6.401, 0.09, 23.084], [6.4, 1.556, 24.479], [2.944, 2.559, 20.77], [8.094, 1.461, 20.964], [8.151, 0.408, 24.902], [1.149, 9.473, 23.373], [2.9, 1.556, 24.48], [9.829, 7.779, 20.812], [4.619, 3.966, 21.248], [8.149, 8.103, 24.848], [2.885, 7.828, 20.787], [4.649, 8.101, 24.845], [8.152, 2.849, 24.85], [4.649, 4.218, 23.377], [6.4, 5.337, 23.086], [8.15, 4.225, 23.38], [4.86, -0.042, 17.404], [10.104, 3.867, 19.397], [6.378, 4.376, 19.52], [1.152, 8.101, 24.846], [4.651, 9.472, 23.373], [4.72, 1.477, 20.91], [8.19, 0.01, 19.577], [1.152, 5.66, 24.903], [4.237, 2.05, 14.245], [6.394, 2.811, 22.899], [7.922, 0.678, 17.318], [4.502, 1.831, 12.433], [6.854, 4.713, 16.542], [2.866, 3.989, 19.368], [5.942, 8.395, 17.212], [8.35, 4.751, 15.245], [8.863, 10.374, 15.55], [2.076, 8.578, 16.197], [10.082, 6.362, 19.19], [3.031, 10.186, 15.431], [6.415, 1.577, 19.057], [6.898, 2.686, 12.998], [2.084, 2.287, 16.184], [4.696, 4.989, 17.428], [0.374, 3.922, 14.891], [2.58, 5.816, 13.212], [9.45, 8.863, 19.099], [1.782, 7.848, 14.181], [9.964, 0.953, 19.327], [3.825, 1.292, 16.113], [10.2, 6.294, 13.955], [0.58, 7.166, 16.528], [9.49, 7.51, 17.517], [0.985, 9.7, 17.46]]}, "run_times": ["melt and quench of 2 cells with the learned potential PET-MAD, 64 runs (167 atoms): 2,199 to 8,080 s each on 4 vCPUs (AMD EPYC, Intel Xeon).", "r²SCAN relaxation in VASP, 128 runs (167 atoms): 835 to 5,429 s each on 16 vCPUs (AMD EPYC, Intel Xeon).", "HSE06 single point in VASP, 4 runs (167 atoms): 1,705 to 3,071 s each on 16 vCPUs (AMD EPYC, Intel Xeon)."]}